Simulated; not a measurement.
{"formula": "Cd4TeSe3", "space_group": "Pmm2", "property": "second-order optical susceptibility", "method": {"name": "r²SCAN perturbation theory to third order, for the electrons at low frequency with the ions held, on the structure from r²SCAN+rVV10", "program": "The DFT code, with our own scripts for the figures over directions", "known_error": "In our tests on CdTe, ZnGeP₂, GaAs and ZnO, whose gaps in r²SCAN are under 1.5 eV, the largest entries were 1.2, 1.2, 1.35 and 3.2 times those measured with infrared light (ZnO's by Zu et al., arXiv:2304.14532), and a smaller entry was far rougher."}, "notes": ["The response has local fields but no excitons, and keeps r²SCAN's own gap, which is about 0.9 eV on its k-mesh, though a mesh can miss the band edges.", "d is half of χ⁽²⁾, in Voigt's notation with x, y and z along a, b and c. Symmetry, and Kleinman's at low frequency, gives the entries that aren't listed, and all change sign in the inverted crystal.", "A powder's d is Kurtz and Perry's root mean square over orientations, which ignores phase matching. The largest d is a size, without its sign.", "A direction in square brackets is a lattice vector's.", "The values leave out spin–orbit coupling.", "The remaining notes are on the crystal's structure and ground state.", "Without spin–orbit coupling, a narrow gap in r²SCAN+rVV10 of a compound of Sb, Te, Hg or Tl can be too wide as well as too narrow.", "With spin–orbit coupling a gap in r²SCAN+rVV10 is usually too narrow, so it needn't be nearer the real one than the gap without."], "values": {"powder_d_pm_per_V": 35.3, "largest_d_with_pump_and_harmonic_polarised_alike_pm_per_V": 48.5, "light_polarised_for_that_d": "along [011]", "d_pm_per_V": {"d32": -41.9, "d31": 41.7, "d33": -0.45}, "refractive_indices_for_light_polarised": {"along a": 2.623, "along b": 2.616, "along c": 2.614}, "miller_ratio_pm_per_V": 0.176}, "structure": {"cell": {"a": 4.391, "b": 8.786, "c": 6.187}, "sites": [["Cd", "1a", 0, 0, 0], ["Cd", "1b", 0, 0.5, 0.038], ["Cd", "2h", 0.5, 0.2616, 0.5377], ["Te", "1c", 0.5, 0, 0.2792], ["Se", "1d", 0.5, 0.5, 0.278], ["Se", "2g", 0, 0.2585, 0.7789]], "relaxed_in": "r²SCAN+rVV10", "starting_structure": "a calculated one from the Materials Project"}, "ground_state": {"method": "r²SCAN+rVV10", "program": "dft", "energy_above_hull_meV_per_atom": 8, "magnetic_order": "none"}, "notes_on_the_results": {"notes": ["Miller's ratio is the powder's d over the cube of the mean linear susceptibility. The run bounds its own numerical error at 0.05 pm/V in an entry of d."]}, "run_times": {"this_property": ["r²SCAN DFPT Raman tensors and χ⁽²⁾ with their ground state (8 atoms, 72 k-points, 350-point k-mesh for the density and further k-points of its own for the field's response): 8.4 min on 16 vCPUs (AMD EPYC)."]}}